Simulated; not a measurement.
{"formula": "Cs2K3H5", "space_group": "C2/m", "property": "spin–orbit splittings at the band edges", "method": {"name": "r²SCAN with spin–orbit coupling", "program": "dft", "known_error": "In our tests on 11 semiconductors with no atom heavier than tellurium, r²SCAN's split-off energies were typically 5% under the measured ones (in Carrier and Wei, arXiv:cond-mat/0403409), while its gaps are usually too narrow, and its spin splittings have had only one test against measurement (Sakano et al., arXiv:1205.3005)."}, "notes": ["The bands, and so the gap, were made self-consistent with spin–orbit coupling, with no atom moved.", "The crystal has an inversion, which with time reversal keeps every level twofold, so no band's spins are split.", "Coordinates of k are in the reciprocal axes of the conventional cell.", "The remaining notes are on the crystal's structure and ground state.", "The gap in r²SCAN+rVV10 is typically 20 to 30% too narrow, by our tests."], "structure": {"cell": {"a": 14.603, "b": 4.168, "c": 10.48, "beta": 125.54}, "sites": [["Cs", "4i", 0.1752, 0, 0.769], ["K", "2a", 0, 0, 0], ["K", "4i", 0.3872, 0, 0.6228], ["H", "2d", 0, 0.5, 0.5], ["H", "4i", 0.1947, 0, 0.3139], ["H", "4i", 0.4131, 0, 0.0881]], "relaxed_in": "r²SCAN+rVV10", "starting_structure": "a calculated one from the Alexandria database"}, "values": {"r²SCAN_gap_without_the_coupling_eV": 3.31, "r²SCAN_gap_with_the_coupling_eV": 3.31, "valence_top_at": "zone-boundary point k = (1, 0, −0.5)", "conduction_bottom_at": "zone-boundary point k = (0, 0, 0.5)", "valence_spin_splitting_meV": 0, "valence_spin_splitting_coefficient_α_eV_Å": 0, "conduction_spin_splitting_meV": 0, "conduction_spin_splitting_coefficient_α_eV_Å": 0}, "ground_state": {"method": "r²SCAN+rVV10", "program": "dft", "energy_above_hull_meV_per_atom": 19, "magnetic_order": "none"}, "notes_on_the_results": {"notes": ["Without the coupling, neither edge is a threefold level that lies clear of the other bands, so no split-off energy is given."]}, "run_times": {"this_property": ["r²SCAN single point, 2 runs (10 atoms): 8 s (40 k-points) and 15 s (180 k-points) on 4 vCPUs (Intel Xeon).", "r²SCAN single point with band energies (10 atoms, 40 k-points, bands at 88 k-points): 4 s on 16 vCPUs (AMD EPYC).", "r²SCAN single point with band energies, 2 runs (10 atoms, 40 k-points): 7 s (bands at 11 k-points) and 9 s (bands at 34 k-points) on 4 vCPUs (Intel Xeon).", "r²SCAN+SOC single point with band energies (10 atoms, 40 k-points, with a search for the band edges over many further k-points): 12 s on 16 vCPUs (Intel Xeon).", "Together these used 6.9 vCPU-minutes."]}}